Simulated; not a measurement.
{"reaction": "BMe2(CH2SiMe3) → BMe2 + CH2SiMe3", "what": "Loss of CH2SiMe3 from dimethyl(trimethylsilylmethyl)borane as a radical, in the gas", "ligands": {"Me": "methyl", "CH2SiMe3": "trimethylsilylmethyl"}, "about": "Each species is calculated as one uncharged molecule in vacuum, in its lowest form found, whatever its form in a real solid, liquid or vapour. Molecules are chosen to fill series, and some have never been made.", "series": ["Loss of CH2SiMe3 from MMe2(CH2SiMe3) as a radical, in the gas", "Loss of X from BMe2X as a radical, in the gas"], "method": {"program": "The DFT code, in Gaussian basis sets, with all electrons and scalar relativity (X2C).", "structures": "Shapes, conformers and spins were searched with the learned potential OrbMol-v2. The lowest few of each spin were then relaxed in PBE0-D3(BJ), which also gave the harmonic vibrations. That used x2c-TZVPPall on C and H, and the energies' basis on other atoms.", "energies": "Single points on those structures, each with a search for lower electronic states, in x2c-TZVPPall (quadruple zeta from K on) with added diffuse functions, and with no counterpoise correction. Open shells are unrestricted, and so is a singlet where that lowers it. Each species has the spin that is lowest in ωB97M-V, which is the main method. ωB97M(2) is a double hybrid.", "CCSD(T)": "On restricted Hartree–Fock orbitals, in x2c-TZVPPall, plus MP2's change on going to x2c-QZVPPall with added diffuse functions. Hf to Hg instead have cc-pwCVTZ-PP and cc-pwCVQZ-PP, with core potentials. The valence is correlated, with any shells just under it, and the rest is frozen. It isn't extrapolated to a complete basis.", "thermal_terms": "An ideal gas at 1 bar, of rigid rotors with PBE0-D3(BJ)'s unscaled harmonic vibrations. The entropy of modes under about 100 cm⁻¹ is damped by Grimme's formula. Only one conformer counts, so entropies and free energies of floppy molecules are rough. All the methods share these terms, and the spin–orbit shift.", "charges_and_bond_orders": "Intrinsic charges and spin populations come from the DFT code's own form of intrinsic atomic orbitals, and bond orders are Wiberg–Mayer indices in similar orbitals.", "spin_orbit_coupling": "Only degenerate radicals' first-order lowering is counted, from their PBE0 orbitals, or for a free atom from the DFT code's built-in PBE atom."}, "check_against_measurements": "This reaction counts as unchecked, as the check had too few cases like it. On 36 measured main-group bond enthalpies (nearly all to H, halogens or alkyls, and none of them to Ga or In), ωB97M-V is off by a mean of 10 kJ/mol (3.1%), and passes the marks that were set beforehand.", "check_of_the_search": "Of 139 random reactions that were searched again, with 2.5 times the effort and other random starts, 0 of 263 species and 2 of 32 saddles came out over 4 kJ/mol lower. The largest fall in a barrier was 41 kJ/mol (13%). The reaction enthalpies moved by a mean of 0.1 kJ/mol (0.04%). That leaves out 1 whose repeat hadn't ended.", "products_less_reactants": {"enthalpy_at_298_K_kJ_per_mol": {"ωB97M-V": 447.3, "PBE0-D3(BJ)": 428.3, "r²SCAN-D4": 407.5, "ωB97M(2)": 446.1, "CCSD(T)": 438.5}, "agreement": "The 5 values agree on its sign. They span 40 kJ/mol, or 9% of ωB97M-V's.", "its_parts_kJ_per_mol": {"ωB97M-V electronic energy": 464.8, "spin–orbit shift": 0.0, "PBE0-D3(BJ) zero-point energy": -21.8, "heating to 298 K": 4.3}, "PBE0-D3(BJ)_entropy_at_298_K_J_per_mol_K": 201, "ωB97M-V_Gibbs_energy_at_1_bar_kJ_per_mol": {"298 K": 387, "500 K": 345, "700 K": 303}, "D3(BJ)_dispersion's_part_of_PBE0's_value_kJ_per_mol": 15.9}, "the_broken_bond_in_PBE0-D3(BJ)": {"ligand": "CH2SiMe3", "distances_Å": {"B–C": 1.548}, "bond_order": 1.08, "relaxed_force_constant_N_per_m": 373, "ligand's_intrinsic_charge_e": -0.08, "ligand's_Bader_charge_e": -0.66, "electronic_energy_to_part_the_unrelaxed_fragments_kJ_per_mol": 503, "their_relaxation_afterwards_kJ_per_mol": {"the rest": -8, "the ligand": -50}}, "ceilings_on_the_rate": {"method": "A rough ceiling, as no path was searched: the equilibrium constant, times the rate at which the two products would rejoin if every collision of hard spheres 5 Å across did so, and at most kT/h. A barrier to rejoining, a change of spin or the need to line up makes the real rate lower, perhaps by powers of ten. It's the forward rate alone, in the high-pressure limit, so a small molecule at a reactor's pressure can be far slower, and a surface far faster. The rates aren't checked against measurements, and an error of 10 kJ/mol changes one 8-fold at 300 °C. The methods share their entropies, whose error can be tenfold too, and isn't in the spread.", "200 °C": {"log10_of_the_rate_per_s": {"ωB97M-V": -28.9, "PBE0-D3(BJ)": -26.8, "r²SCAN-D4": -24.5, "ωB97M(2)": -28.7, "CCSD(T)": -27.9}, "spread_across_methods_in_powers_of_ten": 4.4, "in_ωB97M-V": {"set_by": "the products' parting", "ΔH_kJ_per_mol": 448, "log10_of_the_prefactor_of_exp(−ΔH/RT)_per_s": 20.6}}, "300 °C": {"log10_of_the_rate_per_s": {"ωB97M-V": -20.2, "PBE0-D3(BJ)": -18.5, "r²SCAN-D4": -16.6, "ωB97M(2)": -20.1, "CCSD(T)": -19.4}, "spread_across_methods_in_powers_of_ten": 3.6, "in_ωB97M-V": {"set_by": "the products' parting", "ΔH_kJ_per_mol": 447, "log10_of_the_prefactor_of_exp(−ΔH/RT)_per_s": 20.5}}, "400 °C": {"log10_of_the_rate_per_s": {"ωB97M-V": -14.1, "PBE0-D3(BJ)": -12.7, "r²SCAN-D4": -11.1, "ωB97M(2)": -14.1, "CCSD(T)": -13.5}, "spread_across_methods_in_powers_of_ten": 3.1, "in_ωB97M-V": {"set_by": "the products' parting", "ΔH_kJ_per_mol": 447, "log10_of_the_prefactor_of_exp(−ΔH/RT)_per_s": 20.5}}}, "species": [{"species": "BMe2(CH2SiMe3)", "name": "dimethyl(trimethylsilylmethyl)borane", "formula": "C6H17BSi", "spin": "singlet", "starts_relaxed": {"by the learned potential": 32, "by DFT, until clearly higher": 1}, "in_PBE0-D3(BJ)": {"bonds_to_the_centre": [{"ligand": "Me", "count": 2, "distances_Å": {"B–C": 1.573}, "bond_order": 1.02, "relaxed_force_constant_N_per_m": 360, "ligand's_intrinsic_charge_e": -0.14}, {"ligand": "CH2SiMe3", "count": 1, "distances_Å": {"B–C": 1.548}, "bond_order": 1.08, "relaxed_force_constant_N_per_m": 373, "ligand's_intrinsic_charge_e": -0.08}], "angles_degrees": {"C–B–C": [119, 120, 121]}, "centre's_charge_e": {"intrinsic": 0.37, "Bader": 2.0}, "dipole_moment_D": 0.4, "highest_filled_level_eV": -7.9, "orbital_gap_eV": 7.6, "zero_point_energy_kJ_per_mol": 565.3, "entropy_at_298_K_J_per_mol_K": 478, "strongest_harmonic_infrared_bands_[cm⁻¹,km/mol]": [[867, 156], [1027, 128], [1204, 182], [1330, 109], [3125, 108]], "atoms_Å": "B 0.000 0.000 0.000; C 0.977 -0.223 -1.212; H 0.467 -0.776 -2.010; H 1.805 -0.873 -0.907; H 1.400 0.686 -1.641; C -0.742 -1.245 0.609; H -0.191 -2.184 0.513; H -1.053 -1.116 1.648; H -1.665 -1.376 0.027; C 1.139 0.496 3.221; Si 1.104 1.811 1.886; C 0.693 3.468 2.660; C 2.788 1.913 1.069; C -0.227 1.410 0.599; H 0.163 0.394 3.702; H 1.412 -0.480 2.816; H 1.866 0.753 3.995; H -0.280 3.441 3.154; H 0.664 4.258 1.906; H 1.441 3.746 3.407; H 3.550 2.200 1.797; H 2.794 2.657 0.269; H 3.082 0.956 0.635; H -0.143 2.214 -0.141; H -1.177 1.508 1.135"}}, {"species": "BMe2", "name": "dimethylboron", "formula": "C2H6B", "spin": "doublet", "⟨S²⟩_in_ωB97M-V": 0.751, "starts_relaxed": {"by the learned potential": 16, "by DFT, until clearly higher": 1}, "in_PBE0-D3(BJ)": {"bonds_to_the_centre": [{"ligand": "Me", "count": 2, "distances_Å": {"B–C": 1.544}, "bond_order": 1.09, "relaxed_force_constant_N_per_m": 382, "ligand's_intrinsic_charge_e": -0.12}], "angles_degrees": {"C–B–C": [129]}, "centre's_charge_e": {"intrinsic": 0.25, "Bader": 1.37}, "centre's_intrinsic_spin_population": 0.91, "dipole_moment_D": 1.06, "highest_filled_level_eV": -4.94, "orbital_gap_eV": 4.09, "zero_point_energy_kJ_per_mol": 193.3, "entropy_at_298_K_J_per_mol_K": 291, "strongest_harmonic_infrared_bands_[cm⁻¹,km/mol]": [[1009, 20], [1174, 29], [1328, 125], [1450, 16], [3056, 39]], "atoms_Å": "B 0.000 0.000 0.000; C -0.591 -1.391 -0.316; H -1.678 -1.278 -0.183; H -0.285 -2.186 0.365; H -0.435 -1.714 -1.353; C 0.295 1.178 -0.953; H -0.325 1.179 -1.859; H 1.333 1.023 -1.287; H 0.269 2.165 -0.491"}}, {"species": "CH2SiMe3", "name": "trimethylsilylmethyl radical", "formula": "C4H11Si", "smiles": "[CH2][Si](C)(C)C", "spin": "doublet", "⟨S²⟩_in_ωB97M-V": 0.753}], "run_times": ["search over shapes, conformers and spins, with the learned potential OrbMol-v2, 3 runs (9 to 25 atoms): 24 to 118 s each on 4 vCPUs (AMD EPYC).", "PBE0-D3(BJ) relaxations and vibrations, in the DFT code (25 atoms): 125 s on 8 vCPUs (AMD EPYC).", "single points in four functionals, with PBE0's charges and bond orders, in the DFT code (25 atoms): 127 s on 8 vCPUs (AMD EPYC).", "PBE0-D3(BJ) relaxations and vibrations, in the DFT code, 2 runs (9 to 16 atoms): 55 to 125 s each on 4 vCPUs (AMD EPYC).", "single points in four functionals, with PBE0's charges and bond orders, in the DFT code, 2 runs (9 to 16 atoms): 56 to 114 s each on 4 vCPUs (AMD EPYC).", "CCSD(T) in a triple-zeta basis, and MP2 in a quadruple-zeta one, in the DFT code (25 atoms): 439 s on 32 vCPUs (Intel Xeon).", "CCSD(T) in a triple-zeta basis, and MP2 in a quadruple-zeta one, in the DFT code (9 atoms): 32 s on 8 vCPUs (AMD EPYC).", "CCSD(T) in a triple-zeta basis, and MP2 in a quadruple-zeta one, in the DFT code (16 atoms): 222 s on 16 vCPUs (AMD EPYC).", "PBE0-D3(BJ) single points of the two unrelaxed fragments, in the DFT code (9 atoms): 9 s on 8 vCPUs (AMD EPYC)."]}